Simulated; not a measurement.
{"formula": "GaSi23", "space_group": "Pm-3n", "property": "Bader charges", "method": {"name": "r²SCAN, with Bader's analysis of the density", "program": "our DFT code", "known_error": "In our tests on over 100 crystals, our DFT code's and VASP's mean charges of an element differed by 0.01 e in the median, and by about 0.3 e at most, in perchlorates, where our DFT code's match a calculation with all the electrons."}, "notes": ["Sites are numbered by element in the order of the structure's list, and are given only where an element's atoms differ by 0.05 e or more.", "A Bader charge is not an oxidation state: in a salt it's usually smaller, and in an alloy it also counts how the atoms share the space.", "Our own script averages the atoms' charges, and gives any maximum of the density on a bond between two like atoms of a non-metal or metalloid to those atoms.", "Electrons between the atoms, as in an electride, count as an atom's unless the density has a maximum there."], "structure": {"cell": {"a": 10.19}, "sites": [["Ga", "2a", 0, 0, 0], ["Si", "6c", 0.25, 0, 0.5], ["Si", "16i", 0.1833, 0.1833, 0.1833], ["Si", "24k", 0, 0.3081, 0.1171]], "relaxed_in": "r²SCAN", "starting_structure": "a calculated one from the Alexandria database"}, "values": {"mean_charges_e": {"Ga": 0.4, "Si": -0.02}, "charges_of_unlike_sites_e": {"Si1": 0.03, "Si2": -0.04, "Si3": -0.01}, "mean_basin_volumes_Å3": {"Ga": 19.5, "Si": 21.3}}, "ground_state": {"method": "r²SCAN", "program": "our DFT code", "energy_above_hull_meV_per_atom": 132, "magnetic_order": "none"}, "notes_on_the_results": {"notes": ["The basins leave out 4% of the cell, where the density is under 0.001 electrons per bohr³.", "The remaining notes are on the crystal's structure and ground state.", "The ground state's Fermi level lies about 0.3 eV above a gap of about 0.9 eV, with 2 electrons between them for every 48 atoms."]}, "run_times": {"this_property": ["Our DFT code, r²SCAN single point with Bader charges (48 atoms, 5×5×5 k-mesh): 22 s on 16 vCPUs (AMD EPYC)."]}}